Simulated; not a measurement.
{"formula": "Sc4AuZnGa2", "space_group": "R-3m", "property": "optical response and colour of a metal", "method": {"name": "r²SCAN", "program": "dft", "known_error": "In our tests on 21 metals, its reflectance near 633 nm missed the measured one by 4 percentage points in the median, but by 19 to 28 in copper, TiN and AuAl₂, and in an earlier test by 38 in VN."}, "notes": ["The spectrum is that of independent particles, without local fields or spin–orbit coupling. The free electrons' damping isn't calculated, but taken as 0.1 eV. The transitions between bands are smeared by 0.1 eV, and their lifetimes, which would smooth peaks and dips, are left out.", "A reflectance is a flat surface's at normal incidence, and the colour is that of its mirror reflection in daylight. They and ε are means over polarisations. The film is free-standing and has that mean ε, and the sunlight is AM1.5G. The sphere is far smaller than the wavelength, and a value for a range is a mean over photon energy.", "The lowest plasmon is taken as the first energy at which ε₁ rises through zero with an ε₂ under 2, or under 5 if that zero is sharp. The strongest peak of energy loss can lie far higher. Over 8 eV ε₁ often grazes zero, so the plasmon can be many eV wide, and another zero could have counted. Its energy hasn't been tested against measurement."], "structure": {"cell": {"a": 4.74, "c": 23.256}, "sites": [["Sc", "6c", 0, 0, 0.1247], ["Sc", "6c", 0, 0, 0.3749], ["Au", "3a", 0, 0, 0], ["Zn", "3b", 0, 0, 0.5], ["Ga", "6c", 0, 0, 0.2475]], "relaxed_in": "r²SCAN", "starting_structure": "a calculated one from the Alexandria database"}, "values": {"unscreened_plasma_energy_of_free_electrons_eV": 3.35, "least_unscreened_plasma_energy_over_polarisations_eV": 3.15, "polarisation_of_plasmon_and_onset": "none, as they are those of the mean ε", "lowest_plasmon_eV": 13.5, "interband_onset_eV": null, "reflectance_percent": {"450 nm": 47, "550 nm": 48, "633 nm": 52, "650 nm": 53}, "permittivity_at_633_nm": {"ε1": 0.81, "ε2": 19}, "interband_ε2": {"0.5 eV": 51, "0.75 eV": 24, "1 eV": 24, "1.25 eV": 21, "1.5 eV": 22, "2 eV": 18, "3 eV": 14, "5 eV": 7.7}, "colour_CIELAB": {"L*": 75, "a*": 1, "b*": 1, "C*": 2}, "sunlight_absorbed_by_an_opaque_piece_percent": 47, "daylight_through_a_10_nm_film_percent": 27, "width_of_hyperbolic_range_eV": 0.0, "absorption_of_a_small_sphere_in_water_um2_per_um3": {"400 to 700 nm": 16, "700 to 1350 nm": 5.6}, "mean_interband_ε2_from_800_to_2500_nm": 25}, "ground_state": {"method": "r²SCAN", "program": "dft", "energy_above_hull_meV_per_atom": 22, "magnetic_order": "none"}, "notes_on_the_results": {"notes": ["The free electrons' plasma energy is 3.35 eV (3.4 across c and 3.2 along c). The mean ε₁ first rises through zero at 0.86 eV, but with an ε₂ of 22 that is too damped to count as a plasmon. The lowest zero that is sharp, or has little loss, is the plasmon at 13.50 eV.", "Up to 8 eV, the mean ε₂ of the transitions between bands has a local peak of 13 at 5.6 eV. It is already over 1 at 0.3 eV, the lowest energy that is looked at, so no onset is given. A clear window, in which it stays under 1 just above the plasmon, is looked for only where the plasmon lies under 5 eV.", "Between 0.5 and 5 eV, a small sphere of it in water absorbs with its most prominent peak at 4.88 eV, where its cross-section for each volume is 54 μm² per μm³ and ε is 0.32 + 7.7i. The sphere's plasmon needs ε₁ near −3.5 and a small ε₂.", "From 3.97 eV to 4.20 eV, ε₁ is negative for one polarisation and positive for another, and that is the widest of several such stretches. But to count as hyperbolic it has to be larger in size than ε₂ in both, and no such range is 0.05 eV wide. Within that stretch it comes nearest at 4.02 eV, where ε is 0.15 + 9.1i across c and −0.16 + 9.3i along c."]}, "run_times": {"this_property": ["r²SCAN single point with independent-particle optics (8 atoms, 500 k-points, 65 empty bands, k·p interpolation between the k-points): 26 min on 4 vCPUs (AMD EPYC)."]}}